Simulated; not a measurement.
{"formula": "Ag3MgCl8", "space_group": "C2/m", "property": "Bader charges", "method": {"name": "r²SCAN+rVV10, with Bader's analysis of the density", "program": "our DFT code", "known_error": "In our tests on over 100 crystals, our DFT code's and VASP's mean charges of an element differed by 0.01 e in the median, and by about 0.3 e at most, in perchlorates, where our DFT code's match a calculation with all the electrons."}, "notes": ["Sites are numbered by element in the order of the structure's list, and are given only where an element's atoms differ by 0.05 e or more.", "A Bader charge is not an oxidation state: in a salt it's usually smaller, and in an alloy it also counts how the atoms share the space.", "Our own script averages the atoms' charges, and gives any maximum of the density on a bond between two like atoms of a non-metal or metalloid to those atoms.", "Electrons between the atoms, as in an electride, count as an atom's unless the density has a maximum there.", "The remaining notes are on the crystal's structure and ground state.", "Without a U, r²SCAN+rVV10 can turn an insulating oxide or halide with moments into a metal.", "r²SCAN+rVV10 can give a metal moments that are too large, or that the real one lacks, and can choose the wrong order."], "values": {"mean_charges_e": {"Ag": 0.83, "Mg": 1.74, "Cl": -0.53}, "charges_of_unlike_sites_e": {"Cl1": -0.41, "Cl2": -0.51, "Cl3": -0.6}, "mean_basin_volumes_Å3": {"Ag": 16.9, "Mg": 5.5, "Cl": 27.9}}, "structure": {"cell": {"a": 12.877, "b": 7.132, "c": 6.897, "beta": 117.91}, "sites": [["Ag", "2a", 0, 0, 0], ["Ag", "4f", 0.25, 0.25, 0.5], ["Mg", "2b", 0, 0.5, 0], ["Cl", "4i", 0.2636, 0, 0.2693], ["Cl", "4i", 0.2708, 0, 0.774], ["Cl", "8j", 0.0096, 0.2481, 0.764]], "relaxed_in": "r²SCAN+rVV10", "starting_structure": "a calculated one from the Alexandria database"}, "ground_state": {"method": "r²SCAN+rVV10", "program": "our DFT code", "energy_above_hull_meV_per_atom": 21, "magnetic_order": "antiferromagnetic"}, "run_times": {"this_property": ["Our DFT code, r²SCAN+rVV10 single point with Bader charges (24 atoms, 192 k-points, spin-polarised): 1.7 min on 16 vCPUs (Intel Xeon)."]}}